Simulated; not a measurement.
{"formula": "BaH(OH)", "space_group": "P4/nmm", "property": "effective masses", "method": {"name": "r²SCAN without spin–orbit coupling or phonons, as the bare bands' conductivity masses, averaged over each edge's carriers at 300 K", "program": "The DFT code and BoltzTraP2 26.3.1", "known_error": "We have no test on bands as narrow as its holes', whose masses depend strongly on the functional, and whose real carriers often hop as small polarons, while in our tests the electrons' masses of 12 semiconductors were 8% off HSE06's."}, "notes": ["A carrier's mass is the harmonic mean over directions.", "The distance to the next band is the least at one k-point, among the states within 0.1 eV of the edge.", "The remaining notes are on the crystal's structure and ground state.", "The gap in r²SCAN is typically 20 to 30% too narrow, by our tests."], "values": {"electron_mass_mₑ": 0.53, "electron_masses_by_direction_mₑ": {"in the ab plane": 0.49, "along c": 0.63}, "electron_density_of_states_mass_mₑ": 0.53, "effective_density_of_conduction_states_at_300_K_per_cm3": 9.7e+18, "conduction_bottom_at": "Z", "distance_to_the_next_conduction_band_eV": 0.79, "hole_mass_mₑ": 5.8, "hole_masses_by_direction_mₑ": {"in the ab plane": 5.1, "along c": 8.0}, "hole_density_of_states_mass_mₑ": 7.1, "effective_density_of_valence_states_at_300_K_per_cm3": 4.8e+20, "valence_top_at": "Z", "distance_to_the_next_valence_band_eV": 0.62}, "structure": {"origin_choice": 2, "cell": {"a": 4.073, "c": 6.756}, "sites": [["Ba", "2c", 0.25, 0.25, 0.2628], ["O", "2c", 0.25, 0.25, 0.656], ["H", "2a", 0.75, 0.25, 0], ["H", "2c", 0.25, 0.25, 0.7996]], "relaxed_in": "r²SCAN", "starting_structure": "a calculated one from the Open Quantum Materials Database"}, "ground_state": {"method": "r²SCAN", "program": "dft", "energy_above_hull_meV_per_atom": 0, "magnetic_order": "none"}, "run_times": {"this_property": ["r²SCAN single point with band energies, 3 runs (8 atoms, 96 k-points): from 4 s (bands at 143 k-points) to 5 s (bands at 56 k-points) on 4 vCPUs (AMD EPYC), summing to 13 s.", "r²SCAN single point with band energies, 2 runs (8 atoms, 96 k-points, bands at 320 k-points): 3 to 5 s each on 16 vCPUs (AMD EPYC).", "BoltzTraP2, band interpolation and Boltzmann transport (8 atoms, 3 bands, 229 irreducible k-points): 3 s on 4 vCPUs (Intel Xeon).", "Together these used 3.2 vCPU-minutes."]}}